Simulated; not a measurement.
{"formula": "KMn(CN)3", "space_group": "P2_1/c", "property": "orbital make-up of the electronic states", "method": {"name": "r²SCAN, with Löwdin's projections of the states", "program": "our DFT code", "known_error": "In our tests on 61 crystals, our DFT code and VASP agreed within 0.05 eV on a centre and 1 point on a share nine times in ten, but another choice of orbitals often changes a share by 10 to 60% of itself, and typically moves a centre by 0.1 eV, or by 0.3 for an early metal's d and 0.7 for a metal's p."}, "notes": ["Our DFT code projects the states on free atoms' orbitals, made orthogonal by Löwdin's method, and our own script averages over energy, so counts and shares are approximate.", "A shell's centre is the mean energy of the middle 80% of its filled states, over all its element's atoms, and its marks are the means around their 10% and 90% points. Its count includes its share of the bonds, so a formally empty shell has one too.", "What a shell has below the lowest energy that is counted, as in the 2s bands of N, O and F, is left out, so its count can be short.", "Energies are from the valence-band top, and states are counted down to −12 eV, or −17 for K 3p. A shell may have gaps between its marks, so its centre is a mean and needn't be a level. Weight in a distant band can pull a mark far out, and the centre too.", "The shares of the highest filled and the lowest empty state are means over any states that are degenerate with them. Those within 0.3 eV can differ, since a flatter band nearby can outweigh that state.", "The rest of the states lies in shells that aren't named, such as most elements' outer s, or in no orbital, as between the atoms. Most metals' empty p shells aren't projected on, so their neighbours' counts and shares take in part of that weight.", "The remaining notes are on the crystal's structure and ground state.", "r²SCAN can choose the wrong magnetic order, or give one to a crystal that really has none."], "caution": "The crystal's structure or ground state is in some doubt; see the notes after the results.", "values": {"filled_shells": {"K 3p": {"electrons_per_atom": 6.0, "centre_eV": -13.8, "lower_mark_eV": -13.8, "upper_mark_eV": -13.8}, "Mn 3d": {"electrons_per_atom": 5.5, "centre_eV": -2.46, "lower_mark_eV": -5.9, "upper_mark_eV": -0.5}, "C 2p": {"electrons_per_atom": 2.5, "centre_eV": -4.82, "lower_mark_eV": -7.3, "upper_mark_eV": -3.4}, "N 2p": {"electrons_per_atom": 3.8, "centre_eV": -4.78, "lower_mark_eV": -7.4, "upper_mark_eV": -2.7}}, "shares_within_0.3_eV_of_the_valence_band_top_percent": {"Mn 3d": 70, "N 2p": 23, "C 2p": 3, "the rest": 4}, "shares_within_0.3_eV_of_the_conduction_band_bottom_percent": {"Mn 3d": 65, "N 2p": 26, "C 2p": 5, "the rest": 3}, "shares_of_the_highest_filled_state_percent": {"Mn 3d": 74, "N 2p": 20, "C 2p": 1, "the rest": 4}, "shares_of_the_lowest_empty_state_percent": {"Mn 3d": 63, "N 2p": 28, "C 2p": 7, "the rest": 3}, "other_spins_edge_below_the_valence_band_top_eV": 0.79, "other_spins_edge_above_the_conduction_band_bottom_eV": 2.25, "top_and_bottom_have_opposite_spins": false}, "structure": {"cell": {"a": 6.777, "b": 7.376, "c": 11.997, "beta": 123.34}, "sites": [["K", "4e", 0.2178, 0.0769, 0.7447], ["Mn", "2a", 0, 0, 0], ["Mn", "2d", 0.5, 0, 0.5], ["C", "4e", 0.2384, 0.1485, 0.4646], ["C", "4e", 0.3182, 0.7202, 0.9611], ["C", "4e", 0.3836, 0.0179, 0.3137], ["N", "4e", 0.0807, 0.2414, 0.4434], ["N", "4e", 0.205, 0.648, 0.4378], ["N", "4e", 0.3122, 0.032, 0.2002]], "relaxed_in": "r²SCAN", "starting_structure": "a measured one from the Crystallography Open Database"}, "ground_state": {"method": "r²SCAN", "program": "our DFT code", "energy_above_hull_meV_per_atom": 138, "magnetic_order": "ferrimagnetic", "kind_of_order_is_decided_in_this_method": false}, "notes_on_the_results": {"notes": ["The highest energy at which K 3p holds most of the states is −13.73 eV, and the next band begins 4.05 eV above that.", "The remaining notes are on the crystal's structure and ground state.", "The magnetic order is undecided, since the lowest states are too close to rank with confidence.", "Against the structure on which the magnetic orders were first compared, the lowest one's relaxation strains the crystal by up to 3.0% and shifts atoms by up to 0.08 Å.", "Calculated moments can open a gap as narrow as this crystal's in one that is really a metal, as r²SCAN's do in TaSe₂, though a real gap may also be wider."]}, "run_times": {"this_property": ["Our DFT code, r²SCAN single point with density of states (32 atoms, 60 k-points, 384-point k-mesh for the density of states, spin-polarised): 2.9 min on 16 vCPUs (AMD EPYC)."]}}